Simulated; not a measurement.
{"conductor": "TiSi2 (C54)", "space_group": "Fddd", "grain_boundary": "asymmetric 105° boundary (3 -1 -4)/(-1 -5 4)", "series": ["Asymmetric high-angle grain boundaries in TiSi2 (C54)"], "method_of_the_energies": "Plane-wave PAW DFT in our DFT code, at 0 K, without vibrations or spin–orbit coupling. The periodic cell has 300 atoms, and two boundaries about 16 Å apart, which an inversion makes alike. r²SCAN relaxed its atoms (to 0.015 eV/Å, on a coarser mesh, and without the program's test for saddles) and its third vector. The energies are single points on a mesh of 16 k-points in the whole zone, in a single layer along the normal, with a Gaussian smearing of 0.15 eV extrapolated to none, and with the search for lower electronic states on. Those in PBEsol and RPBE are on r²SCAN's structures, scaled evenly to each method's own bulk volume. The plane waves fade out smoothly around 450 eV in r²SCAN, 450 eV in PBEsol and 450 eV in RPBE. The boundary's energy is the excess over the perfect crystal, strained as each grain is, on the same k-points in the plane, so that much of their error cancels.", "method_of_the_resistance": "Landauer transmission at zero bias between two semi-infinite perfect crystals, from plane-wave PAW DFT in our DFT code, in r²SCAN, PBEsol and LAK (the meta-GGA of Lebeda, Aschebrock and Kümmel), all on one structure. The junction's potential comes from a slab of 437 atoms, with about 15 Å or more of each crystal, k-points that span 38 Å or more, a Gaussian smearing of 0.1 eV and no search for lower electronic states. Each crystal's potential comes from a bulk run of its own. The plane waves fade out smoothly around 360 eV in r²SCAN, 330 eV in PBEsol and 570 eV in LAK. The conductance per area, G, is averaged over the electrons' energies at 300 K, with the atoms at rest, and is summed over 52 inequivalent k-points in r²SCAN, on a fixed mesh of 10×10. With G₁ and G₂ the perfect crystals' ballistic conductances, the specific resistance is 1/G − (1/G₁ + 1/G₂)/2, a formula that takes the arriving electrons' directions to be randomised. 1 fΩ m² is 10⁻¹⁵ Ω m². The junction is one boundary of the periodic cell, cut midway to the next on each side, and not relaxed again. The program's second, refined self-consistent run was left out.", "structure_found_by": "Learned potentials only proposed the structures. 4 independent searches, and one more from their best, made 8,616 trials on the learned PET-MAD-XS, many with annealing, that varied the grains' slide and the boundary's number of atoms, and exchanged unlike atoms, at the crystal's own composition. The learned PET-MAD ranked the best, and another learned potential annealed the lowest again. r²SCAN relaxed 22 candidates, and this is the lowest that ended soundly, as the relaxation's mesh ranked them. No larger repeat was tried, and the search kept the boundary to a layer about 10 Å thick.", "tests": "These tests began from our usual meshes, which have a single layer of k-points along the normal. We tested one randomly drawn high-angle boundary in each of nine conductors, in r²SCAN. Grains about 1.7 times as thick changed the energy by at most 3%. Outside MoSi2, they changed the resistance by 4% in Cu and by under 2% in the rest. In six, 18 Å of each crystal in place of 11, and a finer sum over k-points, each changed the resistance by under 1%. MoSi2's changed by 7% with a longer slab and by 2% with a finer sum. Searches twice as long, from other seeds, changed the energy by at most 1.9% for eight boundaries in elemental metals and eight in compounds, but two of their resistances by 5 and 9%. For one boundary each in CoAl, RhAl, IrAl, NiSi and NiSi2, 22 Å of each crystal in place of 15 changed the resistance by at most 0.4%, though a crystal's potential had strayed by up to 0.5 eV. On 15 ordered grain boundaries in 11 conductors, 25 Å of each crystal in the slab changed the resistance by at most 0.5%. As a second code, SIESTA with TBtrans repeated 21 of our smaller general boundaries and faults in PBEsol, on the same structures and by the same formula. Of those, 9 had guests, and all were drawn at random. Our DFT code's whole resistance differed from SIESTA's by a median 0.9%, and by at most 19%.", "lab_check": "We found no usable measurement of the resistance of a boundary or fault in such a compound. On elemental metals' clean boundaries this method missed its lab check, as in earlier studies, since real polycrystals resisted up to several times as much. These energies haven't been compared with measurements.", "geometry": {"chosen": "At random, from the boundaries with unlike planes on the two sides that fit a small periodic cell, are turned by over 15° and lie over 10° from a symmetric one. It stands for a general boundary, but isn't a draw from a real film's.", "lower grain": {"plane": "(3 -1 -4)", "along_x": "[-3 -1 -2]"}, "upper grain": {"plane": "(-1 -5 4)", "along_x": "[-3 -1 -2]"}, "disorientation_deg": 105, "that_smallest_equivalent_rotation's_axis_from_the_boundary's_normal_deg": 90, "largest_strain_of_either_grain_in_the_plane_percent": 0.26, "r²SCAN_lattice_constants_A": [4.779, 8.228, 8.521]}, "energy_J_m2": {"r²SCAN": 1.46, "PBEsol": 1.55, "RPBE": 1.36}, "resistance": {"r²SCAN": {"specific_resistance_fOhm_m2": 2.43, "conductance_per_fOhm_m2": 0.2485, "perfect_crystal's_ballistic_conductance_per_fOhm_m2": {"lower grain": 0.631, "upper grain": 0.621}, "percent_of_channels_reflected": {"lower grain": 60.6, "upper grain": 60.0}, "percent_that_must_reflect_for_want_of_a_channel_at_the_same_wavevector_of_this_cell": {"lower grain": 7.0, "upper grain": 6.0}, "change_in_the_resistance_on_every_other_k_point_percent": 0.2}, "PBEsol": {"specific_resistance_fOhm_m2": 2.43, "conductance_per_fOhm_m2": 0.2483, "perfect_crystal's_ballistic_conductance_per_fOhm_m2": {"lower grain": 0.631, "upper grain": 0.621}, "percent_of_channels_reflected": {"lower grain": 60.6, "upper grain": 60.0}, "percent_that_must_reflect_for_want_of_a_channel_at_the_same_wavevector_of_this_cell": {"lower grain": 7.0, "upper grain": 6.0}, "change_in_the_resistance_on_every_other_k_point_percent": 0.6}, "LAK": {"specific_resistance_fOhm_m2": 2.39, "conductance_per_fOhm_m2": 0.2517, "perfect_crystal's_ballistic_conductance_per_fOhm_m2": {"lower grain": 0.636, "upper grain": 0.625}, "percent_of_channels_reflected": {"lower grain": 60.4, "upper grain": 59.7}, "percent_that_must_reflect_for_want_of_a_channel_at_the_same_wavevector_of_this_cell": {"lower grain": 7.0, "upper grain": 5.0}, "change_in_the_resistance_on_every_other_k_point_percent": 0.2}}, "its_range_across_methods_as_percent_of_their_mean": 1.8, "resistivity_that_one_such_boundary_across_a_line_every_10_nm_would_add_uOhm_cm": {"r²SCAN": 24.3, "PBEsol": 24.3, "LAK": 23.9}, "resistance_over_that_of_a_wall_that_scatters_every_electron_at_random": {"r²SCAN": 1.5, "PBEsol": 1.5, "LAK": 1.5}, "copper_by_the_same_methods": {"of": "the mean of six asymmetric high-angle grain boundaries", "specific_resistance_fOhm_m2": {"r²SCAN": 0.185, "PBEsol": 0.184, "LAK": 0.19}, "this_one's_over_that": {"r²SCAN": 13, "PBEsol": 13, "LAK": 13}}, "another_form_of_this_boundary": {"about": "In r²SCAN, the highest form on which one of the searches ended, as the relaxation's mesh ranked them.", "energy_J_m2": 1.47, "specific_resistance_fOhm_m2": 2.32}, "the_boundary": {"about": "In r²SCAN, against the perfect crystal with as many atoms. An atom is disturbed if its dozen or so nearest neighbours lie, as a root mean square, over 0.25 Å from their places on either side, where one of the wrong element counts as missing.", "repeat's_area_A2": 133.1, "excess_volume_A3_per_A2": 0.1, "disturbed_atoms_per_nm2": 43.6, "thickness_of_their_layer_A": 7.8, "change_in_pairs_within_2.99_A_per_nm2": {"Si–Si": -5.3, "Si–Ti": -11.3, "Ti–Ti": 2.3}, "shortest_distances_A": {"Si–Si": {"here": 2.29, "in_the_bulk": 2.52}, "Si–Ti": {"here": 2.45, "in_the_bulk": 2.55}, "Ti–Ti": {"here": 2.9, "in_the_bulk": 3.19}}, "roomiest_hole's_distance_to_its_atoms_A": {"here": 2.27, "in_the_bulk": 1.74}}, "structure": {"repeat_in_the_plane_A": [[11.8712, 0.0, 0.0], [-5.7542, 11.2131, 0.0]], "lower_crystal": {"fills_the_heights_below_A": -0.103, "vectors_A": [[-11.8712, 0.0, 0.0], [5.7542, -11.2131, 0.0], [4.4958, 1.7931, 0.6304]], "atoms_A": [["Ti", 3.823, 7.007, 0.0], ["Ti", 6.79, 5.999, 0.631], ["Si", 10.224, 3.748, 1.466], ["Si", 9.289, 6.227, 1.056], ["Si", 7.76, 3.425, 1.055], ["Si", 5.819, 8.573, 0.205]]}, "atoms_between_A": [["Ti", 3.816, 6.999, -0.008], ["Ti", 2.301, 4.214, 0.008], ["Si", 5.817, 8.563, 0.196], ["Si", 1.231, 0.164, 0.207], ["Si", 3.264, 1.628, 0.446], ["Si", 4.804, 4.442, 0.446], ["Ti", -3.55, 8.789, 0.632], ["Ti", 6.795, 6.008, 0.636], ["Si", -1.558, 10.366, 0.84], ["Si", 5.734, 1.95, 0.86], ["Si", -2.589, 6.228, 1.035], ["Si", 7.757, 3.432, 1.074], ["Ti", -0.603, 7.795, 1.251], ["Ti", 0.939, 10.588, 1.257], ["Si", 8.683, 0.946, 1.445], ["Si", -1.634, 3.758, 1.493], ["Si", 1.889, 8.032, 1.619], ["Si", 0.404, 5.219, 1.683], ["Ti", 3.897, 9.583, 1.863], ["Ti", 11.184, 1.185, 1.865], ["Si", 1.32, 2.767, 2.086], ["Si", 2.869, 5.558, 2.107], ["Si", 6.405, 9.807, 2.27], ["Si", 4.914, 6.995, 2.296], ["Ti", 2.286, 0.154, 2.51], ["Ti", 3.838, 2.972, 2.526], ["Si", 5.824, 4.553, 2.747], ["Si", 7.381, 7.328, 2.756], ["Si", 4.786, 0.371, 2.97], ["Si", -2.481, 8.819, 2.976], ["Ti", 8.323, 4.75, 3.174], ["Ti", 6.773, 1.949, 3.207], ["Si", -1.556, 6.305, 3.276], ["Si", -0.028, 9.124, 3.333], ["Si", 9.27, 2.207, 3.546], ["Si", 1.987, 10.607, 3.574], ["Ti", 0.946, 6.553, 3.784], ["Si", 2.94, 8.015, 3.826], ["Ti", -0.576, 3.761, 3.867], ["Si", 4.486, 10.988, 3.874], ["Si", 0.415, 1.169, 4.124], ["Si", 1.977, 3.987, 4.208], ["Ti", 5.428, 8.307, 4.413], ["Ti", 3.916, 5.613, 4.483], ["Si", 2.864, 1.566, 4.534], ["Si", -4.435, 9.849, 4.545], ["Si", 4.885, 2.993, 4.858], ["Si", 6.411, 5.771, 4.883], ["Ti", -3.524, 7.376, 5.162], ["Ti", -1.946, 10.112, 5.189], ["Si", 5.767, 0.502, 5.301], ["Si", 7.382, 3.27, 5.308], ["Si", -0.947, 7.437, 5.333], ["Si", 9.305, 4.87, 5.458], ["Si", 3.498, 9.426, 5.599], ["Ti", 1.011, 9.162, 5.615], ["Ti", 8.268, 0.659, 5.76], ["Si", 10.33, 1.997, 5.789], ["Si", 0.374, 5.273, 5.92], ["Ti", 0.937, 2.573, 6.155], ["Ti", 5.425, 10.862, 6.201], ["Si", 2.142, 6.87, 6.23], ["Si", 1.725, 0.15, 6.37], ["Si", 2.876, 4.217, 6.738], ["Si", 6.34, 8.445, 6.777], ["Si", 4.482, 6.798, 6.794], ["Ti", 3.795, 1.581, 6.892], ["Ti", 5.417, 4.34, 6.92], ["Si", -1.056, 3.856, 7.039], ["Si", 7.555, 5.706, 7.185], ["Si", -0.759, 8.603, 7.374], ["Si", 6.264, 2.048, 7.494], ["Si", -3.25, 8.346, 7.607], ["Ti", -1.805, 6.212, 7.608], ["Ti", 8.433, 3.323, 7.679], ["Si", 2.627, 9.694, 7.695], ["Ti", 0.274, 10.832, 7.869], ["Si", -2.377, 10.548, 7.948], ["Si", 8.361, 0.889, 8.389], ["Si", 6.453, 10.501, 8.394], ["Si", 1.779, 2.196, 8.432], ["Ti", 0.84, 4.708, 8.487], ["Ti", -0.887, 1.816, 8.572], ["Si", 4.523, 3.172, 8.92], ["Si", 6.02, 6.094, 8.926], ["Ti", 4.96, 8.467, 9.045], ["Ti", 3.549, 5.682, 9.067], ["Si", 0.304, 7.199, 9.075], ["Si", -1.596, 4.287, 9.279], ["Si", 4.326, 10.918, 9.675], ["Si", 2.577, 8.125, 9.702], ["Si", -2.802, 7.201, 9.709], ["Si", -1.114, 9.887, 9.842], ["Ti", 3.588, 1.037, 9.892], ["Ti", -3.712, 9.56, 9.983], ["Si", 9.014, 2.488, 10.218], ["Si", 1.728, 10.819, 10.262], ["Si", 1.062, 0.785, 10.273], ["Si", 2.589, 3.634, 10.285], ["Ti", 6.527, 2.093, 10.327], ["Ti", 8.049, 4.97, 10.43], ["Si", 0.177, 3.395, 10.743], ["Si", 1.679, 6.095, 10.798], ["Si", 6.978, 7.466, 10.83], ["Si", 5.565, 4.605, 10.836], ["Ti", -0.873, 5.965, 11.05], ["Ti", 0.673, 8.721, 11.203], ["Si", 4.563, 7.22, 11.338], ["Si", 6.126, 10.016, 11.439], ["Si", -1.833, 8.405, 11.572], ["Si", 5.478, 0.136, 11.601], ["Ti", 10.894, 1.338, 11.721], ["Ti", 3.59, 9.723, 11.736], ["Si", 4.556, 2.618, 12.005], ["Si", -2.762, 11.04, 12.055], ["Si", -1.915, 3.878, 12.133], ["Si", 8.396, 1.026, 12.151], ["Ti", 3.564, 5.119, 12.387], ["Ti", 2.03, 2.341, 12.395], ["Si", 7.482, 3.652, 12.583], ["Si", -2.89, 6.41, 12.62], ["Si", 2.57, 7.648, 12.799], ["Si", 1.049, 4.844, 12.824], ["Ti", 6.482, 6.15, 12.971], ["Ti", -3.856, 8.945, 13.016], ["Si", 0.099, 7.418, 13.284], ["Si", 1.643, 10.245, 13.296], ["Si", 5.506, 8.635, 13.396], ["Si", 0.936, 0.264, 13.399], ["Ti", 6.433, 1.577, 13.668], ["Ti", -0.858, 9.97, 13.67], ["Si", 10.35, 0.036, 13.865], ["Si", 0.001, 2.815, 13.877], ["Si", 5.447, 4.067, 14.025], ["Si", 3.933, 1.284, 14.049], ["Ti", 9.373, 2.563, 14.246], ["Ti", -0.983, 5.359, 14.262], ["Si", 4.507, 6.638, 14.52], ["Si", 2.99, 3.844, 14.523], ["Si", 8.39, 5.078, 14.649], ["Si", -1.95, 7.884, 14.656], ["Ti", 3.532, 9.179, 14.902], ["Ti", 2.009, 6.36, 14.911], ["Si", 7.464, 7.649, 15.128], ["Si", -2.876, 10.466, 15.131], ["Si", 8.329, 0.491, 15.301], ["Si", 1.042, 8.89, 15.304], ["Ti", 1.896, 1.766, 15.516], ["Ti", 6.497, 10.177, 15.516], ["Si", 7.393, 3.063, 15.764], ["Si", 5.863, 0.263, 15.779]], "upper_crystal": {"fills_the_heights_above_A": 15.839, "vectors_A": [[-11.8712, 0.0, 0.0], [5.7542, -11.2131, 0.0], [-7.3752, 3.8114, 0.6283]], "atoms_A": [["Ti", 1.915, -2.264, 13.012], ["Ti", 4.883, -1.256, 13.639], ["Si", 8.315, 0.48, 15.289], ["Si", 7.383, -0.975, 13.247], ["Si", 5.85, 0.253, 15.761], ["Si", 3.915, -2.766, 11.519]]}}, "run_times": ["r²SCAN relaxation of the bulk, in our DFT code (6 atoms): 46 s on 16 vCPUs (AMD EPYC).", "r²SCAN relaxation of the two strained crystals, in our DFT code (6 atoms): 31 s on one H100.", "search for the boundary's low forms, on the learned potentials PET-MAD-XS and PET-MAD, 5 runs: 6,985 to 7,012 s each on 32 vCPUs (AMD EPYC, Intel Xeon).", "anneals by molecular dynamics, and relaxations with a learned potential, and not DFT, 3 runs (294 to 306 atoms): 300 to 411 s each on one shared H100.", "r²SCAN relaxation of a form of the boundary, in our DFT code, 22 runs (294 to 306 atoms): 164 to 1,846 s each on 16 vCPUs (AMD EPYC, AMD EPYC 9755, AMD EPYC 9R45, Intel Xeon, Intel Xeon 6975P-C, Intel Xeon Platinum 8488C).", "r²SCAN single points of the grains' perfect crystals, in our DFT code, 2 runs (6 atoms): 12 to 106 s each on 16 vCPUs (Intel Xeon 6975P-C).", "r²SCAN single point of the bicrystal, in our DFT code, 2 runs (300 atoms): 2,162 to 3,147 s each on 32 vCPUs (Intel Xeon).", "PBEsol relaxation of the bulk, in our DFT code (6 atoms): 30 s on 16 vCPUs (AMD EPYC).", "PBEsol single point of the bicrystal, in our DFT code (300 atoms): 1,184 s on 32 vCPUs (AMD EPYC 9755).", "PBEsol single points of the grains' perfect crystals, in our DFT code (6 atoms): 101 s on 16 vCPUs (Intel Xeon).", "RPBE relaxation of the bulk, in our DFT code (6 atoms): 29 s on 16 vCPUs (AMD EPYC).", "RPBE single point of the bicrystal, in our DFT code (300 atoms): 781 s on 32 vCPUs (Intel Xeon).", "RPBE single points of the grains' perfect crystals, in our DFT code (6 atoms): 75 s on 16 vCPUs (AMD EPYC).", "r²SCAN transmission in our DFT code, 2 runs (437 atoms): 205 to 212 s each on one H100.", "PBEsol transmission in our DFT code (437 atoms): 247 s on one H100.", "LAK transmission in our DFT code (437 atoms): 755 s on one H100."]}